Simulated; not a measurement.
{"formula": "ZnO", "space_group": "P6_3mc", "property": "a dopant's or impurity's charge states, levels and formation energy", "of": {"defect": "interstitial Si"}, "series": ["Guests between the atoms in ZnO (P6_3mc)", "Si between the atoms in different crystals"], "results": {"r²SCAN": {"method": {"name": "r²SCAN supercell at one k-point, searched from several starting structures in PBEsol, with more supplied afterwards, corrected for its size, and set against HSE06's band edges, with the energies of the states that are stable or nearly so from a larger supercell of 140 atoms", "program": "VASP 6.6.1 for the supercells and the alignment of the band edges, and our DFT code for the host's permittivities, gap in HSE06 and competing phases, with our own scripts for the search, the relaxations and the size correction", "known_error": "As it's run here, against 10 measured levels of interstitials (all in Si or Ge), this method was 0.08 eV off on average, or 7% of the gap (18% at worst), where guessing mid-gap is 27% off. Any that it didn't find in the gap (2) count as at its edge. That passed our mark. The tests of the method as it's run here weren't blind: the calculation, and our rules for which values count, were refined after results on those cases had been seen, though nothing was fitted to them. Formation energies were checked only for 8 interstitial 3d metals in Si, and were 0.43 eV (16%) from measured ones on average, and mostly too low.", "formation_energies": "They are VASP's, all lowered by 0.30 eV, which is our DFT code's difference from it on single points at a charge of +4, each with its own elements. That is because VASP's PAW files here are lighter. The codes' difference can change with the guest's valence and bonds, so at another charge most of that shift may not apply."}, "values": {"host_band_gap_in_HSE06_eV": 2.54, "stable_charges": [4, 3], "further_charges_may_be_stable": true, "transition_levels": [{"charges": "+4/+3", "above_valence_band_eV": null, "below_conduction_band_eV": null}], "formation_energy_with_fermi_level_at_valence_band_top_eV": {"+4": -4.95, "+3": null}, "growth_for_these_energies": {"favours_the_defect": "most", "chemical_potentials_from_elements_at_0_K_eV": {"Si": -2.73}, "in_equilibrium_with": ["elemental Zn", "solid Zn₂SiO₄ from the Materials Project"]}}, "bader_charges": {"method": "Bader's partition of r²SCAN's density in our DFT code, on VASP's structures and spins, in units of e. They are usually much smaller than formal charges.", "by_the_cell's_charge": {"+4": {"guest": 3.3, "nearest_neighbours": [{"element": "O", "count": 4, "mean_charge": -1.5, "in_the_perfect_crystal": -1.29}]}}}}, "HSE06": {"method": {"name": "HSE06 supercell at one k-point, with the atoms relaxed from where r²SCAN left them after a search in PBEsol, and from the structures that were supplied afterwards, and corrected for its size, with r²SCAN's changes of energy in a larger supercell of 140 atoms", "program": "Our DFT code, after the semilocal runs in VASP 6.6.1, with our own scripts for the search, the relaxations and the size correction", "known_error": "As it's run here, against 9 measured levels of interstitials (all in Si or Ge), this method was 0.13 eV off on average, or 12% of the gap (28% at worst), where guessing mid-gap is 26% off. Any that it didn't find in the gap (2) count as at its edge. That missed our pass mark, since it lacked over a fifth of the levels. It gave no value for 1 more. The tests of the method as it's run here weren't blind: the calculation, and our rules for which values count, were refined after results on those cases had been seen, though nothing was fitted to them."}, "values": {"host_band_gap_eV": 2.54, "stable_charges": null, "transition_levels": [{"charges": "+4/+3", "above_valence_band_eV": null, "below_conduction_band_eV": null}, {"charges": "+3/+2", "above_valence_band_eV": null, "below_conduction_band_eV": null}, {"charges": "+2/+1", "above_valence_band_eV": null, "below_conduction_band_eV": null}, {"charges": "+1/0", "above_valence_band_eV": null, "below_conduction_band_eV": null}]}}, "DD-RSH-CAM": {"method": {"name": "DD-RSH-CAM supercell at one k-point, with the atoms relaxed from where r²SCAN left them after a search in PBEsol, and from the structures that were supplied afterwards, and corrected for its size, with r²SCAN's changes of energy in a larger supercell of 140 atoms", "program": "Our DFT code, after the semilocal runs in VASP 6.6.1, with our own scripts for the search, the relaxations and the size correction", "known_error": "As it's run here, against 9 measured levels of interstitials (all in Si or Ge), this method was 0.23 eV off on average, or 20% of the gap (54% at worst), and mostly too high, where guessing mid-gap is 26% off. Any that it didn't find in the gap (2) count as at its edge. That missed our pass mark, since it lacked over a fifth of the levels. It gave no value for 1 more. The tests of the method as it's run here weren't blind: the calculation, and our rules for which values count, were refined after results on those cases had been seen, though nothing was fitted to them."}, "values": {"host_band_gap_eV": 3.94, "stable_charges": null, "transition_levels": [{"charges": "+4/+3", "above_valence_band_eV": null, "below_conduction_band_eV": null}, {"charges": "+3/+2", "above_valence_band_eV": null, "below_conduction_band_eV": null}, {"charges": "+2/+1", "above_valence_band_eV": null, "below_conduction_band_eV": null}, {"charges": "+1/0", "above_valence_band_eV": null, "below_conduction_band_eV": null}]}}}, "formation_energy_from_the_elements_in_mid_gap": {"about": "The guest comes from its element at 0 K, and any atom that it replaces returns to its own, so no compound limits their chemical potentials. The Fermi level is in the middle of HSE06's gap, and each method has its own lowest charge there. The elements have r²SCAN's structures and magnetic orders in each method, but for weak moments and moves worth under 0.05 eV, and any change that r²SCAN found in a larger supercell is added in each. Unless it's noted otherwise, the r²SCAN and rev-vdW-DF2 values are VASP's, shifted by our DFT code's difference from it on single points in r²SCAN. The HSE06 value comes from the same code and supercells as its levels, with no dispersion forces. The rev-vdW-DF2 value comes from single points in VASP on r²SCAN's structures and spins, at each charge within 0.5 eV of the lowest in r²SCAN. HSE06's and rev-vdW-DF2's formation energies haven't been checked against measurements. The shift of VASP's values is 0.30 eV downwards."}, "explaining_quantities": {"about": "These are for the first supercell, and the charges that came out stable, except those whose energy is only an estimate. Each functional relaxes from the last one's structure, and stops once it's predicted to gain under 8 meV more (16 in r²SCAN, after its first step), so distances may be a few hundredths of an Å off its own minimum, or still the last one's. One k-point can split bonds that should be equal, by as much as 6% for a soft centre in a narrow gap, and so a splitting of that size doesn't show a real distortion. A guest's move off its site may be false too. Orbitals are Kohn–Sham ones at the supercell's one k-point, which misses the band edges, and count from that functional's own valence-band top with no correction for the cell's charge, so they aren't transition levels. The nearest atoms needn't all be bonded.", "host_band_edges_on_r²SCAN's_structure_with_the_mean_potentials_aligned": {"r²SCAN": {"valence_band_top_eV": 0.0, "conduction_band_bottom_eV": 1.23}, "HSE06": {"valence_band_top_eV": -0.91, "conduction_band_bottom_eV": 1.63}}, "host_static_permittivity_in_r²SCAN_principal_values": [8.8, 8.8, 9.7], "r²SCAN": {"moments_and_shares": "within VASP's atomic spheres", "by_charge": {"+4": {"nearest_atoms_Å": {"O": [1.65, 1.66, 1.67, 1.67]}, "largest_move_of_a_host_atom_Å": 2.46, "the_cell's_moment_μB": 0, "highest_filled_orbital": {"eV": -0.15, "percent_on_the_guest": 0}, "lowest_empty_orbital": {"eV": 1.88, "percent_on_the_guest": 0}}}}, "HSE06": {"moments_and_shares": "Hirshfeld's and Voronoi's, in our DFT code", "by_charge": {"+4": {"is_settled": false, "nearest_atoms_Å": {"O": [1.65, 1.66, 1.66, 1.66]}, "largest_move_of_a_host_atom_Å": 2.44, "the_cell's_moment_μB": 0, "highest_filled_orbital": {"eV": -0.17, "percent_on_the_guest": 0}, "lowest_empty_orbital": {"eV": 3.18, "percent_on_the_guest": 1}}}}, "DD-RSH-CAM": {"moments_and_shares": "Hirshfeld's and Voronoi's, in our DFT code", "by_charge": {"+4": {"is_settled": false, "nearest_atoms_Å": {"O": [1.64, 1.65, 1.65, 1.65]}, "largest_move_of_a_host_atom_Å": 2.44, "the_cell's_moment_μB": 0, "highest_filled_orbital": {"eV": -0.21, "percent_on_the_guest": 0}, "lowest_empty_orbital": {"eV": 4.55, "percent_on_the_guest": 1}}}}}, "structure": {"host": {"relaxed_in": "r²SCAN", "relaxed_by": "our DFT code", "cell": {"a": 3.235, "c": 5.212}, "sites": [["Zn", "2b", "1/3", "2/3", 0], ["O", "2b", "1/3", "2/3", 0.3796]], "starting_structure": "a measured one from the Crystallography Open Database"}, "defect_in_r²SCAN": {"supercell_vectors_Å": [[9.706, 0.0, 0.0], [4.853, 8.406, 0.0], [0.0, 0.0, 10.423]], "the_16_nearest_atoms_from_the_guest_by_charge_Å": {"+4": [["O", 0.0, 0.0, 1.65], ["O", -1.32, 0.76, -0.65], ["O", 0.08, -1.56, -0.57], ["O", 1.39, 0.71, -0.58], ["Zn", 1.52, -0.9, -1.97], ["Zn", -1.68, 0.98, 2.44], ["Zn", 0.02, -1.96, 2.46], ["Zn", 1.71, 0.98, 2.47], ["Zn", -1.58, 2.81, -0.2], ["Zn", -3.23, -0.05, -0.2], ["Zn", 1.63, 2.79, -0.22], ["Zn", -1.61, -2.82, -0.22], ["Zn", -1.5, 0.87, -2.78], ["O", 0.17, -0.1, -3.36], ["Zn", 3.38, -0.01, -0.06], ["Zn", 1.7, -2.93, -0.05]]}}}, "notes": {"on all the methods": ["Charges from +4 to 0 were calculated, in a supercell of 72 atoms whose images lie 9.7 Å apart. There, at one mean-value k-point, away from Γ, VASP relaxed 48 defect structures with PBEsol, and then, with r²SCAN, the best at each charge that the defect held. A relaxation stops, often at its first step in the second functional, once it is predicted to gain under 4 meV more in the first or 8 meV in the second (16 after its first step), and that gain is counted. One that runs out of steps may have up to 50 meV left. The size correction (after Kumagai and Oba) uses a static permittivity of 8.8 to 9.7 by axis. Of the structures in PBEsol, 24 began from random places, at charges of +4 and +2, and two of these came to no usable end. Where PBEsol left other forms near the best there, the lowest few were relaxed in r²SCAN too. Last, four in PBEsol began from the best structure of a nearby charge. That stage, with its finds carried to nearby charges, lowered the first supercell's own state by 0.69 eV at +4. Since the first supercell's size can decide between close structures, one more of them, at a charge of +4, was relaxed in r²SCAN in a larger one too. No clearly lower state came of that. After all that, one more structure was supplied, since other runs of ours suggested a lower state or a further stable charge. At +4 there was one that we had reached by relaxations, at this charge or others, from a structure that a separate search of ours by DFT had found for the same defect in another supercell. That one was relaxed in r²SCAN in the first supercell and, if it was sound there, in the larger one, which decides. That lowered r²SCAN's own state by 0.99 eV at +4. Each form that we had reached so was also tried in PBEsol at any nearby charge where it seemed promising, and only the best were supplied.", "But for what was supplied, only its likeliest places and some random ones were calculated, so a lower one may have been missed.", "A guest that takes a host atom's site, and leaves that atom between the others, can count as this defect too, but the search often misses such forms. The values aren't compared with those of the two as separate defects, which may cost less.", "At a charge of +4 it has in effect taken one Zn's site in the first supercell, so the atom without a site is the host's.", "Only the nearest neighbours are listed, so longer bonds may be left out.", "Every value leaves out spin–orbit coupling, which in r²SCAN narrows the host's gap by 0.02 eV (2%).", "The host was relaxed with its symmetry kept. On a coarser k-mesh that both codes took, VASP's gap with the supercell's PAW files differs from our DFT code's in HSE06 by −0.058 eV (−2.3%), and in DD-RSH-CAM by −0.083 eV (−2.1%). The conduction-band bottom is set by our DFT code's gap, so depths below it from VASP's cells would change by as much against VASP's own.", "DD-RSH-CAM's share of exact exchange comes from the electronic permittivity in r²SCAN, and wasn't made self-consistent. Fitted to the screening in the random-phase approximation on r²SCAN's bands, its inverse range is 1.40 Å⁻¹.", "The search can still miss a lower structure. In 91 settled defects of a random sample, twelve further random starting structures at each charge that they held lowered the least energy at some Fermi level by over 0.1 eV in 11, in r²SCAN's first supercell. The median of those falls was 0.4 eV (17% of the gap), and the largest 1.9 eV. Counting unstable charges too, 27 of 424 states fell by over 0.1 eV. This record's values include no such further random structures.", "To scale any error here, 0.1 eV is 3.9% of this crystal's gap in HSE06. The tests and other runs of ours that the methods' notes cite mostly used earlier builds of the programs."], "on r²SCAN": ["Aligned by the mean electrostatic potential, HSE06's valence-band top lies 0.92 eV below r²SCAN's, and its conduction-band bottom 0.40 eV above r²SCAN's, whose gap is 1.23 eV with the supercell's settings. Unless it is said below, a deep level stays put while those edges move, so its depth changes by that edge's shift.", "With r²SCAN, VASP also relaxed the states that are stable or nearly so in a larger supercell, of 140 atoms whose images lie 12.4 Å apart, and corrected them likewise. That changed their energies by −0.44 eV at +4. The results include those changes, while the structures are the first cell's. Any other charge takes the change of the nearest one that was repeated. Counting from the valence-band top, the first cell alone gave (+4/+3) not settled; (+3/+2) not settled; (+2/+1) not settled; (+1/0) not settled. A still larger cell might move the formation energy by up to as much again, either way.", "The level (+4/+3) isn't settled: at a charge of +3, no state was found that holds its electron, but with a calculated band mass of 0.2 free-electron masses that would be bound too tightly for a hydrogen-like model. It isn't known whether the defect can turn negative.", "At a charge of +4, it has 4 O at 1.66 Å, and one Zn atom has moved 2.5 Å away from it.", "From its element at 0 K, whatever else that would form, it costs 2.73 eV less.", "These further numbers aren't settled. By r²SCAN's own states, at +4, +3 and +2, the metastable (+3/+2) lies 0.99 eV below the conduction-band bottom, and (+4/+3) lies 1.84 eV inside the conduction band.", "Whether a charge more negative than +3 is stable isn't known, since that turns on an energy that this method can't give.", "These numbers aren't settled, and are only for information. With the Fermi level at the valence-band top, the formation energy came out at −2.66 eV or less at a charge of +3, −0.36 eV or less at +2, 2.05 eV or less at +1 and 4.56 eV or less at 0. A bound isn't a run's energy, but that of the next charge with a weakly bound carrier added.", "O₂ is taken as no richer than at 1000 K and 1 bar, and all else is at 0 K. With the Fermi level less than 1.24 eV above the valence-band top its energy is below zero, so it would form until it had pushed the Fermi level back.", "The size correction reaches 3.7 eV in the first supercell, so the energy at a charge of +4 is less sure. HSE06 often makes so wide a gap too narrow, by a few tenths of an eV or, in the widest, by over 2 eV, so levels may lie further from one edge or both than is given, and one just inside the true gap may be missed. The edges' error also passes into the formation energies of charged states, and of those with a shallow or localised carrier.", "The chemical potentials rest on energies at 0 K in r²SCAN, by our DFT code, of the elements, the host and any competing phases, each relaxed within its symmetry and searched for lower magnetic states in small cells. Those phases were picked from lists of known and predicted crystals by earlier calculations and learned potentials' estimates, so one may have been missed. Unmeasured cells that seem to be only the host with a little of the guest weren't counted."], "on HSE06": ["Our DFT code then relaxed the perfect cell and five of the defect's structures in HSE06, on the same lattice. The perfect cell's atoms moved by up to 0.01 Å, which gained 0.00 eV, and the defect's structures were given the same moves beforehand. The valence-band top and the gap of 2.54 eV are HSE06's by our DFT code for the crystal's own cell, whose atoms were relaxed likewise, but on a k-mesh and with its symmetry kept. That hardly changed the gap.", "At each structure's end our DFT code searched for a lower electronic state, with the net spin free. The atoms were held in that search, so it can miss a state that is lower only once they have moved. For the states that count it found none more than 0.03 eV lower.", "Last, this hybrid relaxed the defect straight from each supplied structure. At +4 that gave the state that counts, whose gain on relaxing is from there.", "With r²SCAN, VASP also relaxed the states that are stable or nearly so in a larger supercell, of 140 atoms whose images lie 12.4 Å apart, and corrected them likewise. That changed their energies by −0.44 eV at +4. HSE06 wasn't run in that cell, and its energies at those charges are given the same changes. Any other charge takes the change of the nearest one that was repeated.", "As the Fermi level rises through the gap, the defect's charge seems to go from +4 to +3, then +2, then +1, then 0. (+4/+3) isn't settled: at a charge of +3, no state was found that holds its electron, but with a calculated band mass of 0.2 free-electron masses that would be bound too tightly for a hydrogen-like model. (+3/+2) isn't settled: at a charge of +3, no state was found that holds its electron, but with a calculated band mass of 0.2 free-electron masses that would be bound too tightly for a hydrogen-like model. (+2/+1) isn't settled: at a charge of +2, a further electron may well be held like the one before it, but this method can't show by how much. (+1/0) isn't settled: at a charge of +1, a further electron may well be held like the one before it, but this method can't show by how much. It isn't known whether the defect can turn negative.", "Counting from the valence-band top, the study from r²SCAN's energies, in the same gap, has (+4/+3) not settled; (+3/+2) not settled; (+2/+1) not settled; (+1/0) not settled. Not all of that study's levels are settled.", "At a charge of +4, it has 4 O at 1.66 Å, and one Zn atom has moved 2.4 Å away from it.", "The defect's own relaxation in HSE06 gained 0.03 eV at +4, 0.02 eV at +3 and 0.03 eV at +2.", "These further numbers aren't settled. Another state at a charge of +3 isn't counted, since some of the charge is in a band. If it is counted, then by HSE06's own states, at +4, +3 and +2, (+3/+2) lies 0.04 eV inside the conduction band, and (+4/+3) lies 1.03 eV inside the conduction band. The energy of so spread an electron depends on the cell. At its one k-point, the perfect crystal's lowest empty level lies 0.87 eV above the conduction-band bottom, and the electron gains up to 0.15 eV by exchange with itself.", "HSE06 often makes so wide a gap too narrow, by a few tenths of an eV or, in the widest, by over 2 eV, so levels may lie further from one edge or both than is given, and one just inside the true gap may be missed."], "on DD-RSH-CAM": ["Our DFT code then relaxed the perfect cell and five of the defect's structures in DD-RSH-CAM, on the same lattice. The perfect cell's atoms moved by up to 0.01 Å, which gained 0.01 eV, and the defect's structures were given the same moves beforehand. The valence-band top and the gap of 3.94 eV are DD-RSH-CAM's by our DFT code for the crystal's own cell, whose atoms were relaxed likewise, but on a k-mesh and with its symmetry kept. That hardly changed the gap. DD-RSH-CAM's share of exact exchange falls from 100% at short range to 23% at long range, which is the inverse of the crystal's electronic permittivity, and is half way between at 0.3 Å.", "At each structure's end our DFT code searched for a lower electronic state, with the net spin free. The atoms were held in that search, so it can miss a state that is lower only once they have moved. For the states that count it found none more than 0.03 eV lower.", "Last, this hybrid relaxed the defect straight from each supplied structure. At +4 that gave the state that counts, whose gain on relaxing is from there.", "With r²SCAN, VASP also relaxed the states that are stable or nearly so in a larger supercell, of 140 atoms whose images lie 12.4 Å apart, and corrected them likewise. That changed their energies by −0.44 eV at +4. DD-RSH-CAM wasn't run in that cell, and its energies at those charges are given the same changes. Any other charge takes the change of the nearest one that was repeated.", "As the Fermi level rises through the gap, the defect's charge seems to go from +4 to +3, then +2, then +1, then 0. (+4/+3) isn't settled: at a charge of +3, no state was found that holds its electron, but with a calculated band mass of 0.2 free-electron masses that would be bound too tightly for a hydrogen-like model. (+3/+2) isn't settled: at a charge of +3, no state was found that holds its electron, but with a calculated band mass of 0.2 free-electron masses that would be bound too tightly for a hydrogen-like model. (+2/+1) isn't settled: at a charge of +2, a further electron may well be held like the one before it, but this method can't show by how much. (+1/0) isn't settled: at a charge of +1, a further electron may well be held like the one before it, but this method can't show by how much. It isn't known whether the defect can turn negative.", "Counting from the valence-band top, the study from r²SCAN's energies, in HSE06's gap of 2.5 eV, has (+4/+3) not settled; (+3/+2) not settled; (+2/+1) not settled; (+1/0) not settled. Not all of that study's levels are settled.", "At a charge of +4, it has 4 O at 1.65 Å, and one Zn atom has moved 2.4 Å away from it.", "The defect's own relaxation in DD-RSH-CAM gained 0.08 eV at +4, 0.16 eV at +3 and 0.08 eV at +2.", "These further numbers aren't settled. By DD-RSH-CAM's own states, at +4, +3 and +2, the metastable (+3/+2) lies 0.11 eV below the conduction-band bottom, and (+4/+3) lies 0.61 eV inside the conduction band. The energy of so spread an electron depends on the cell. At its one k-point, the perfect crystal's lowest empty level lies 0.88 eV above the conduction-band bottom, and the electron gains up to 0.43 eV by exchange with itself.", "In our tests on oxides of Zn, Cd or main-group metals, DD-RSH-CAM's gap was usually wider than the measured one, in nine of them by 0.7 eV on average. So this gap may be too wide, and levels may lie nearer one edge or both than is given."]}, "run_times": ["HSE06 single point, with a search for lower states, in our DFT code (72 atoms): 217 s on 8 vCPUs (AMD EPYC).", "HSE06 relaxation, with a search for lower states, in our DFT code, 2 runs (72 to 73 atoms): 137 to 599 s each on 8 vCPUs (AMD EPYC, Intel Xeon).", "HSE06 band edges of the host in our DFT code (4 atoms): 7 s on 16 vCPUs (AMD EPYC).", "HSE06 relaxation of the host's own cell in our DFT code (4 atoms): 24 s on 8 vCPUs (Intel Xeon).", "HSE06 band edges of the host in our DFT code (4 atoms): 31 s on 8 vCPUs (Intel Xeon).", "HSE06 relaxation, with a search for lower states, in our DFT code, 3 runs (73 atoms): 17 to 27 s each on one H100.", "HSE06 relaxation, with a search for lower states, in our DFT code (73 atoms): 18 s on one H200.", "DD-RSH-CAM single point, with a search for lower states, in our DFT code (72 atoms): 311 s on 8 vCPUs (AMD EPYC).", "DD-RSH-CAM relaxation, with a search for lower states, in our DFT code, 3 runs (72 to 73 atoms): 222 to 944 s each on 8 vCPUs (AMD EPYC, Intel Xeon).", "DD-RSH-CAM band edges of the host in our DFT code (4 atoms): 9 s on 16 vCPUs (AMD EPYC).", "DD-RSH-CAM relaxation of the host's own cell in our DFT code (4 atoms): 46 s on 8 vCPUs (Intel Xeon).", "DD-RSH-CAM band edges of the host in our DFT code (4 atoms): 44 s on 8 vCPUs (Intel Xeon).", "DD-RSH-CAM relaxation, with a search for lower states, in our DFT code (73 atoms): 42 s on one H200.", "DD-RSH-CAM relaxation, with a search for lower states, in our DFT code, 2 runs (73 atoms): 22 to 26 s each on one H100.", "HSE06 single point of a reference in our DFT code (2 atoms): 11 s on 8 vCPUs (AMD EPYC).", "r²SCAN single point, with a search for lower states, in our DFT code, 2 runs (72 to 73 atoms): 29 to 30 s each on 8 vCPUs (AMD EPYC).", "r²SCAN single point of a reference in our DFT code (2 atoms): 3 s on 8 vCPUs (AMD EPYC)."]}